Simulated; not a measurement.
{"reaction": "SiMe3(NHEt) → SiMe3(NH2) + C2H4", "what": "Loss of an alkene from NHEt in (ethylamino)trimethylsilane, in the gas", "ligands": {"Me": "methyl", "NHEt": "ethylamido", "NH2": "amido"}, "about": "Each species is calculated as one uncharged molecule in vacuum, in its lowest form found, whatever its form in a real solid, liquid or vapour. Molecules are chosen to fill series, and some have never been made.", "series": ["Loss of an alkene from NHEt in MMe3(NHEt), in the gas", "Loss of an alkene from X in SiMe3X, in the gas", "Loss of an alkene from NHEt in Si(NHEt)Z3, in the gas"], "method": {"program": "The DFT code, in Gaussian basis sets, with all electrons and scalar relativity (X2C).", "structures": "Shapes, conformers and spins were searched with the learned potential OrbMol-v2. The lowest few of each spin were then relaxed in PBE0-D3(BJ), which also gave the harmonic vibrations. That used x2c-TZVPPall on C and H, and the energies' basis on other atoms.", "energies": "Single points on those structures, each with a search for lower electronic states, in x2c-TZVPPall (quadruple zeta from K on) with added diffuse functions, and with no counterpoise correction. Open shells are unrestricted, and so is a singlet where that lowers it. Each species has the spin that is lowest in ωB97M-V, which is the main method. ωB97M(2) is a double hybrid.", "CCSD(T)": "On restricted Hartree–Fock orbitals, in x2c-TZVPPall, plus MP2's change on going to x2c-QZVPPall with added diffuse functions. Hf to Hg instead have cc-pwCVTZ-PP and cc-pwCVQZ-PP, with core potentials. The valence is correlated, with any shells just under it, and the rest is frozen. It isn't extrapolated to a complete basis.", "thermal_terms": "An ideal gas at 1 bar, of rigid rotors with PBE0-D3(BJ)'s unscaled harmonic vibrations. The entropy of modes under about 100 cm⁻¹ is damped by Grimme's formula. Only one conformer counts, so entropies and free energies of floppy molecules are rough. All the methods share these terms, and the spin–orbit shift.", "charges_and_bond_orders": "Intrinsic charges and spin populations come from the DFT code's own form of intrinsic atomic orbitals, and bond orders are Wiberg–Mayer indices in similar orbitals.", "spin_orbit_coupling": "Only degenerate radicals' first-order lowering is counted, from their PBE0 orbitals, or for a free atom from the DFT code's built-in PBE atom."}, "check_against_measurements": "This kind of step is unchecked, as the check had no such case. On 16 measured enthalpies of reductive elimination (of H2, CH4, SiH4 or a halogen, mostly from groups 13 and 14), ωB97M-V is off by a mean of 11 kJ/mol (3.7%), and passes the marks that were set beforehand.", "check_of_the_search": "Of 139 random reactions that were searched again, with 2.5 times the effort and other random starts, 0 of 263 species and 2 of 32 saddles came out over 4 kJ/mol lower. The largest fall in a barrier was 41 kJ/mol (13%). The reaction enthalpies moved by a mean of 0.1 kJ/mol (0.04%). That leaves out 1 whose repeat hadn't ended.", "products_less_reactants": {"enthalpy_at_298_K_kJ_per_mol": {"ωB97M-V": 65.6, "PBE0-D3(BJ)": 80.0, "r²SCAN-D4": 69.6, "ωB97M(2)": 66.9, "CCSD(T)": 61.6}, "agreement": "The 5 values agree on its sign. They span 18 kJ/mol, or 28% of ωB97M-V's.", "its_parts_kJ_per_mol": {"ωB97M-V electronic energy": 77.7, "spin–orbit shift": 0.0, "PBE0-D3(BJ) zero-point energy": -15.5, "heating to 298 K": 3.4}, "PBE0-D3(BJ)_entropy_at_298_K_J_per_mol_K": 157, "ωB97M-V_Gibbs_energy_at_1_bar_kJ_per_mol": {"298 K": 19, "500 K": -15, "700 K": -49}, "D3(BJ)_dispersion's_part_of_PBE0's_value_kJ_per_mol": 11.1}, "barrier": {"path": "One step, in the reactant's spin, in which a hydrogen moves from the alkyl group's second carbon to the ligand's donor atom, whose bond to that group breaks. No other mechanism was searched, and one may be faster.", "search": "It's the lowest found in 24 tries with the learned potential OrbMol-v2, refined in PBE0-D3(BJ). Only the potential's own saddle, which lies close by, was followed downhill to both sides.", "check_against_measurements": "This kind of step is unchecked, as the check had no such case. A check on 9 measured activation energies (of β-hydride elimination from alkyls of B, Al and Ga, and of the decay of SiH4, Si2H6 and GeH4) missed its marks, as only 5 gave a saddle in PBE0. With ωB97M-V added for such saddles, 9 of the same cases give one, and ωB97M-V is off by a mean of 10 kJ/mol (6.3%), and most on Si2H6, whose saddle lies under its products. Its changes between like molecules are 83% off, and too few are clear for a verdict.", "from_the_separate_reactants_to_the_saddle_without_tunnelling": {"enthalpy_at_298_K_kJ_per_mol": {"ωB97M-V": 284.3, "PBE0-D3(BJ)": 277.9, "r²SCAN-D4": 274.2, "ωB97M(2)": 287.1, "CCSD(T)": 287.0}, "agreement": "The 5 values agree on its sign. They span 13 kJ/mol, or 5% of ωB97M-V's.", "its_parts_kJ_per_mol": {"ωB97M-V electronic energy": 300.7, "spin–orbit shift": 0.0, "PBE0-D3(BJ) zero-point energy": -15.6, "heating to 298 K": -0.8}, "PBE0-D3(BJ)_entropy_at_298_K_J_per_mol_K": -6, "ωB97M-V_Gibbs_energy_at_1_bar_kJ_per_mol": {"298 K": 286, "500 K": 287, "700 K": 288}, "D3(BJ)_dispersion's_part_of_PBE0's_value_kJ_per_mol": -2.1}, "saddle_in_PBE0-D3(BJ)": {"imaginary_wavenumber_cm⁻¹": 942, "breaking": [{"bond": "C–H", "length_Å": 1.76, "order": 0.27}, {"bond": "N–C", "length_Å": 1.575, "order": 0.83}], "forming": [{"bond": "N–H", "length_Å": 1.13, "order": 0.59}], "moving_hydrogen's_intrinsic_charge_e": 0.29, "centre's_intrinsic_charge_e": 1.28, "atoms_Å": "Si 0.000 0.000 0.000; C 1.418 -0.729 -0.954; H 1.058 -1.520 -1.616; H 1.907 0.035 -1.561; H 2.173 -1.159 -0.294; C -1.288 0.735 -1.128; H -0.849 1.488 -1.784; H -2.099 1.205 -0.566; H -1.730 -0.041 -1.757; C -0.750 -1.225 1.187; H -1.568 -0.781 1.759; H -0.007 -1.598 1.895; H -1.152 -2.083 0.642; C 3.009 1.892 1.119; C 1.970 1.113 1.834; N 0.702 1.377 0.937; H 1.425 2.030 0.364; H 3.793 1.291 0.661; H 3.426 2.720 1.688; H 2.104 0.028 1.869; H 1.701 1.457 2.834; H 0.012 1.946 1.424"}}, "rates": {"method": "Transition-state theory for this one path, with no tunnelling or recrossing. It's capped where the step or its reverse would outrun the collisions of hard spheres 5 Å across. It's the forward rate alone, in the high-pressure limit, so a small molecule at a reactor's pressure can be far slower, and a surface far faster. The rates aren't checked against measurements, and an error of 10 kJ/mol changes one 8-fold at 300 °C. The methods share their entropies, whose error can be tenfold too, and isn't in the spread.", "200 °C": {"log10_of_the_rate_per_s": {"ωB97M-V": -18.7, "PBE0-D3(BJ)": -18.0, "r²SCAN-D4": -17.6, "ωB97M(2)": -19.0, "CCSD(T)": -19.0}, "spread_across_methods_in_powers_of_ten": 1.4, "in_ωB97M-V": {"set_by": "the saddle", "ΔH_kJ_per_mol": 284, "log10_of_the_prefactor_of_exp(−ΔH/RT)_per_s": 12.7}}, "300 °C": {"log10_of_the_rate_per_s": {"ωB97M-V": -13.1, "PBE0-D3(BJ)": -12.5, "r²SCAN-D4": -12.2, "ωB97M(2)": -13.4, "CCSD(T)": -13.4}, "spread_across_methods_in_powers_of_ten": 1.2, "in_ωB97M-V": {"set_by": "the saddle", "ΔH_kJ_per_mol": 284, "log10_of_the_prefactor_of_exp(−ΔH/RT)_per_s": 12.8}}, "400 °C": {"log10_of_the_rate_per_s": {"ωB97M-V": -9.2, "PBE0-D3(BJ)": -8.7, "r²SCAN-D4": -8.4, "ωB97M(2)": -9.4, "CCSD(T)": -9.4}, "spread_across_methods_in_powers_of_ten": 1.0, "in_ωB97M-V": {"set_by": "the saddle", "ΔH_kJ_per_mol": 284, "log10_of_the_prefactor_of_exp(−ΔH/RT)_per_s": 12.8}}}, "species": [{"species": "SiMe3(NHEt)", "name": "(ethylamino)trimethylsilane", "formula": "C5H15NSi", "spin": "singlet", "starts_relaxed": {"by the learned potential": 32, "by DFT, until clearly higher": 3}, "in_PBE0-D3(BJ)": {"bonds_to_the_centre": [{"ligand": "Me", "count": 3, "distances_Å": {"Si–C": 1.877}, "bond_order": 0.84, "relaxed_force_constant_N_per_m": 275, "ligand's_intrinsic_charge_e": -0.33}, {"ligand": "NHEt", "count": 1, "distances_Å": {"Si–N": 1.725}, "bond_order": 0.87, "relaxed_force_constant_N_per_m": 394, "ligand's_intrinsic_charge_e": -0.36}], "angles_degrees": {"C–Si–C": [108, 110, 111], "C–Si–N": [106, 110, 112]}, "centre's_charge_e": {"intrinsic": 1.3, "Bader": 2.94}, "dipole_moment_D": 0.5, "highest_filled_level_eV": -6.35, "orbital_gap_eV": 6.1, "zero_point_energy_kJ_per_mol": 507.8, "entropy_at_298_K_J_per_mol_K": 438, "strongest_harmonic_infrared_bands_[cm⁻¹,km/mol]": [[853, 180], [878, 118], [1173, 118], [1270, 95], [3124, 82]], "atoms_Å": "Si 0.000 0.000 0.000; C 1.296 -0.694 -1.168; H 0.897 -1.524 -1.757; H 1.653 0.072 -1.860; H 2.160 -1.071 -0.614; C -1.419 0.726 -0.977; H -1.081 1.541 -1.623; H -2.195 1.116 -0.315; H -1.874 -0.033 -1.617; C -0.590 -1.403 1.091; H -1.394 -1.070 1.751; H 0.218 -1.786 1.718; H -0.962 -2.237 0.491; C 3.049 1.744 1.240; C 1.774 1.174 1.844; N 0.617 1.276 0.983; H 3.301 1.230 0.311; H 3.891 1.646 1.930; H 2.925 2.805 1.012; H 1.929 0.116 2.082; H 1.578 1.664 2.805; H 0.376 2.224 0.743"}}, {"species": "SiMe3(NH2)", "name": "aminotrimethylsilane", "formula": "C3H11NSi", "spin": "singlet", "starts_relaxed": {"by the learned potential": 24, "by DFT, until clearly higher": 1}, "in_PBE0-D3(BJ)": {"bonds_to_the_centre": [{"ligand": "Me", "count": 3, "distances_Å": {"Si–C": 1.869}, "bond_order": 0.88, "relaxed_force_constant_N_per_m": 289, "ligand's_intrinsic_charge_e": -0.3}, {"ligand": "NH2", "count": 1, "distances_Å": {"Si–N": 1.732}, "bond_order": 0.88, "relaxed_force_constant_N_per_m": 368, "ligand's_intrinsic_charge_e": -0.38}], "angles_degrees": {"C–Si–C": [109, 112], "C–Si–N": [107, 114]}, "centre's_charge_e": {"intrinsic": 1.31, "Bader": 2.94}, "dipole_moment_D": 0.71, "highest_filled_level_eV": -6.98, "orbital_gap_eV": 6.68, "zero_point_energy_kJ_per_mol": 358.1, "entropy_at_298_K_J_per_mol_K": 376, "strongest_harmonic_infrared_bands_[cm⁻¹,km/mol]": [[397, 173], [853, 102], [903, 303], [1272, 97], [3123, 52]], "atoms_Å": "Si 0.000 0.000 0.000; C 1.824 -0.178 -0.367; H 2.360 -0.577 0.496; H 2.266 0.786 -0.629; H 1.992 -0.854 -1.210; C -0.301 1.080 1.496; H 0.221 0.689 2.372; H -1.366 1.134 1.735; H 0.047 2.100 1.318; C -0.840 0.781 -1.486; H -1.915 0.887 -1.319; H -0.703 0.169 -2.381; H -0.436 1.774 -1.696; N -0.593 -1.580 0.391; H -1.517 -1.683 0.777; H -0.386 -2.355 -0.218"}}, {"species": "C2H4", "name": "ethylene", "formula": "C2H4", "smiles": "C=C", "spin": "singlet"}], "run_times": ["search over shapes, conformers and spins, with the learned potential OrbMol-v2, 3 runs (6 to 22 atoms): 14 to 85 s each on 4 vCPUs (AMD EPYC, Intel Xeon).", "PBE0-D3(BJ) relaxations and vibrations, in the DFT code (22 atoms): 69 s on 8 vCPUs (AMD EPYC).", "single points in four functionals, with PBE0's charges and bond orders, in the DFT code, 2 runs (22 atoms): 57 to 108 s each on 8 vCPUs (AMD EPYC).", "PBE0-D3(BJ) relaxations and vibrations, in the DFT code, 2 runs (6 to 16 atoms): 10 to 36 s each on 4 vCPUs (AMD EPYC).", "single points in four functionals, with PBE0's charges and bond orders, in the DFT code, 2 runs (6 to 16 atoms): 17 to 86 s each on 4 vCPUs (AMD EPYC).", "CCSD(T) in a triple-zeta basis, and MP2 in a quadruple-zeta one, in the DFT code, 3 runs (16 to 22 atoms): 33 to 368 s each on 16 vCPUs (AMD EPYC).", "CCSD(T) in a triple-zeta basis, and MP2 in a quadruple-zeta one, in the DFT code (6 atoms): 5 s on 4 vCPUs (AMD EPYC).", "search for the saddle point, with the learned potential OrbMol-v2 (22 atoms): 280 s on 4 vCPUs (AMD EPYC).", "PBE0-D3(BJ) saddle search and vibrations, in the DFT code (22 atoms): 89 s on 8 vCPUs (AMD EPYC)."]}